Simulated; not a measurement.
{"formula": "MnTeS", "space_group": "F-43m", "property": "relaxed structure and formation energy", "method": {"name": "r²SCAN", "program": "dft", "known_error": "On compounds other than oxides and halides in our tests, it missed measured formation enthalpies by 0.06 eV per atom and volumes by 1.6% on average. Its competing phases and elements may have used any of our builds. Put on one zero, their energies agreed within 0.13 meV per atom in nine of ten, but about one magnetic run in fifty ended in another state."}, "notes": ["The values with spin–orbit coupling rest on a further run, with no atom moved and the spins started along c. All the others leave it out.", "The hull is built from a list of measured and predicted phases of these elements, in the same method. Most of those were relaxed by a learned potential and then loosely by DFT, which in a few left the potential's cell as it was.", "In our tests the cohesive energies of 22 transition metals missed by 0.4 eV per atom on average, and a compound carries its elements' errors in proportion.", "Our list of phases has no other structure of this formula, so none was compared.", "Its gap is called direct or indirect in the zone of the magnetic cell, which is twice as large as the crystal's primitive cell and folds its bands.", "r²SCAN can choose the wrong magnetic order, or give one to a crystal that really has none."], "caution": "Some of these results are doubtful; see the notes after them.", "structure": {"cell": {"a": 10.359}, "sites": [["Mn", "16e", 0.1088, 0.1088, 0.1088], ["Te", "16e", 0.3712, 0.3712, 0.3712], ["S", "16e", 0.8828, 0.8828, 0.8828]], "relaxed_in": "r²SCAN", "before_relaxation": {"source": "a guess, made by putting other elements into another crystal's structure, and relaxing or resizing it with learned potentials", "space_group": "F-43m", "cell": {"a": 10.343}, "sites": [["Mn", "16e", 0.1119, 0.1119, 0.1119], ["Te", "16e", 0.3736, 0.3736, 0.3736], ["S", "16e", 0.8855, 0.8855, 0.8855]]}}, "values": {"formation_energy_eV_per_atom": -0.608, "energy_above_hull_meV_per_atom": 139, "cohesive_energy_eV_per_atom": 3.43, "band_gap_eV": 0.11, "gap_is_direct": false, "least_direct_gap_eV": 0.46, "density_g_per_cm3": 5.13, "volume_Å3_per_atom": 23.16, "magnetic_order": "antiferromagnetic", "kind_of_order_is_decided_in_this_method": true, "net_moment_μB_per_formula_unit": 0.0, "formation_energy_with_spin_orbit_eV_per_atom": -0.61, "band_gap_with_spin_orbit_eV": 0.0, "dimensions_of_bonding": 3, "is_polar": false, "nearest_neighbours_Å": {"Mn–S": 2.34, "Mn–Te": 2.73}, "neighbours": {"Mn": "3 S at 2.34 Å and 3 Te at 2.73 Å [MnS₃Te₃ octahedron, angles 81 to 94°]", "Te": "3 Mn at 2.73 Å", "S": "3 Mn at 2.34 Å"}, "shortest_distances_of_other_pairs_Å": {"Mn–Mn": 3.19}, "lowest_mixture_of_other_formulas": [{"formula": "MnS", "space_group": "F-43m", "share_of_atoms": 0.667, "formation_energy_eV_per_atom": -1.12, "structure_is_from": "the Materials Project"}, {"formula": "Te", "share_of_atoms": 0.333}], "energy_above_that_mixture_meV_per_atom": 139}, "notes_on_the_results": {"notes": ["DFT reaches this structure both by itself and after a learned potential has taken the relaxation's first steps. No distortion of lower symmetry was looked for, except any that an order of spins or orbitals brings, so the crystal may be unstable against one.", "Through its 3 Te and 3 S, Mn shares edges with 6 Mn.", "The formation energy is relative to antiferromagnetic δ-Mn (lower in r²SCAN than its usual form), trigonal Te and orthorhombic S₈.", "The MnS in the mixture lies 45 meV per atom below its usual form, which is in space group Fm-3m (COD 9008675).", "The relaxed crystal is itself among the listed phases, one built by analogy with a form of ReTeS.", "In its magnetic order, a distortion strains the crystal by up to 2.6% and shifts atoms by up to 0.09 Å, which is averaged out in the structure that is given. Before that averaging, Mn has 3 S (1 at 2.32 and 2 at 2.35 Å).", "With spin–orbit coupling it has no gap, as the valence and conduction bands overlap by at least 0.05 eV.", "Calculated moments can open a gap as narrow as this crystal's in one that is really a metal, as r²SCAN's do in TaSe₂, though a real gap may also be wider."]}, "run_times": {"relaxation_and_ground_state": ["The learned potential PET-OMat, first guess at the structure, which DFT may not use (12 atoms): 9 s on 4 vCPUs (Intel Xeon).", "r²SCAN single point, 4 runs (12 atoms, spin-polarised): from 15 s (4×4×4 k-mesh) to 39 s (7×7×7 k-mesh) on 4 vCPUs (AMD EPYC), summing to 89 s.", "r²SCAN single point, 7 runs (spin-polarised): from 10 s (12 atoms, 6×6×6 k-mesh, light settings) to 24 s (24 atoms, 108 k-points, light settings) on 16 vCPUs (AMD EPYC), summing to 2.0 min.", "r²SCAN relaxation, 3 runs (spin-polarised): from 10 s (12 atoms, 5×5×5 k-mesh, 3 steps) to 31 s (24 atoms, 64 k-points, 6 steps) on 16 vCPUs (AMD EPYC), summing to 67 s.", "r²SCAN relaxation (12 atoms, 4×4×4 k-mesh, spin-polarised, 4 steps): 29 s on 4 vCPUs (AMD EPYC).", "r²SCAN single point with band energies, 3 runs (24 atoms, spin-polarised): from 19 s (36 k-points, bands at 12 k-points) to 47 s (72 k-points, bands at 46 k-points) on 16 vCPUs (AMD EPYC), summing to 94 s.", "r²SCAN+SOC single point with band energies (24 atoms, 36 k-points, bands at 12 k-points): 52 s on 16 vCPUs (AMD EPYC).", "Together these used 97 vCPU-minutes."]}}